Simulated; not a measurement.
{"formula": "LaPrCr2O8", "space_group": "I-4m2", "property": "refractive index and optical absorption", "method": {"name": "r²SCAN+U by independent particles, moved to HSE06's gap, without excitons, local fields, phonons or spin–orbit coupling", "program": "our DFT code", "known_error": "We have no test on magnets or with 4f electrons held in the core, and in our tests on 54 other crystals with direct gaps over 1.2 eV, it missed the refractive index measured below the gap by 3% on average."}, "notes": ["HSE06 can hold up moments and open a false gap in a compound that is really a metal, as many with one d electron or a mixed valence are.", "The onsets share the error of HSE06's gap. In our tests on 44 magnetic insulators of 3d metals, HSE06 missed the measured gap, mostly an edge of absorption, by 0.7 eV on average, and was usually too wide.", "Coordinates of k are in the reciprocal axes of the conventional cell.", "The remaining notes are on the crystal's structure and ground state.", "Pr is calculated as trivalent, with its 4f electrons held in the core, so their moment and levels are left out. Its PAW file is pslibrary's, regenerated with an added f projector that was set by agreement with VASP.", "Pr's filled 4f level can really lie above the anions' bands, and narrow the gap greatly.", "r²SCAN+U can choose the wrong magnetic order, or give one to a crystal that really has none."], "values": {"refractive_index_at_long_wavelengths": 2.02, "electronic_permittivity": 4.08, "refractive_index_at_589_nm": 2.09, "refractive_index_at_589_nm_by_polarisation": {"across c": 2.05, "along c": 2.18}, "birefringence_at_long_wavelengths": 0.138, "birefringence_at_589_nm": 0.124, "abbe_number": null, "onset_of_direct_absorption_at_1_per_μm_eV": 2.35, "onset_above_band_gap_eV": 0.14, "onset_of_direct_absorption_at_10_per_μm_eV": 4.22, "direct_absorption_at_589_nm_per_μm": 0, "efficiency_of_an_ideal_solar_cell_0.5_μm_thick_by_direct_absorption_percent": 7.6}, "structure": {"cell": {"a": 7.406, "c": 6.479}, "sites": [["La", "2a", 0, 0, 0], ["Pr", "2c", 0, 0.5, 0.25], ["Cr", "2b", 0, 0, 0.5], ["Cr", "2d", 0, 0.5, 0.75], ["O", "8i", 0.1759, 0, 0.6681], ["O", "8i", 0.3253, 0, 0.0803]], "relaxed_in": "r²SCAN+U (U = 1 eV on Cr)", "starting_structure": "a calculated one from the Alexandria database"}, "ground_state": {"method": "r²SCAN+U", "program": "our DFT code", "energy_above_hull_meV_per_atom": 2, "magnetic_order_without_4f_moments": "ferrimagnetic"}, "notes_on_the_results": {"notes": ["Every transition is moved up by 1.74 eV, which makes the least direct gap 2.22 eV, as in HSE06. That is also its band gap, to within 0.02 eV.", "The transition across r²SCAN+U's least direct gap, at the zone-boundary point k = (1, 0, 0), is forbidden or nearly so: its Kane energy 2|p|²/m is under 0.01 eV. No transition at that point up to 3.0 eV higher has a mean Kane energy of 1 eV.", "Some polarisation reaches 1 per μm at 2.30 eV, and at 2.51 eV all of them do, a spread of 0.20 eV. By axis, it is first reached at 2.30 eV across c and 2.51 eV along c.", "Up to 9 eV, the mean ε₂, smoothed by 0.1 eV, has 6 peaks, of which the lowest in energy and the most prominent are 0.26 at 2.5 eV, 2.0 at 4.8 eV, 5.3 at 7.1 eV and 5.8 at 8.2 eV.", "The mean index rises by 0.0229 from 656 to 486 nm, for an Abbe number of 47.8, which doesn't count, since the crystal absorbs at or near those wavelengths.", "Sunlight (AM1.5G) offers 10.4 mA/cm² above the band gap of 2.21 eV, of which a film 500 nm thick on a mirror, with no reflection at its front, absorbs 4.4. With only the radiative loss of a perfect absorber with that gap, a film's efficiency would be 7.6%. That is as uncertain as the absorption near the edge.", "The shift exceeds the gap that it corrects, so the strength of the absorption near the edge is uncertain. Where that absorption is strong, the index is uncertain too, even at long wavelengths. In a magnet one shift for all transitions is crude, and those within an ion's own shell, which colour many such crystals, are missing. The 4f electrons of Pr are held in the core, so every transition from or to them is missing, and the real crystal can absorb light below these onsets. r²SCAN+U misplaces the f levels of La, so the transitions from or to them are unreliable.", "The remaining notes are on the crystal's structure and ground state.", "Its opposed Cr moments are equal, as in an antiferromagnet, and it counts as ferrimagnetic only because no symmetry relates their sites.", "In our tests on oxides of tetravalent or pentavalent Cr, so narrow a gap in r²SCAN with a U was typically a quarter of HSE06's. So it may be several times too narrow, though the only one that we could set against measurement was too wide."]}, "run_times": {"this_property": ["Our DFT code, HSE06 single point with band energies (12 atoms, 45 k-points, bands at 4 k-points, spin-polarised): 1.7 min on 16 vCPUs (AMD EPYC).", "Our DFT code, r²SCAN+U single point with independent-particle optics (12 atoms, 6×6×6 k-mesh, 114 bands, k·p interpolation between the k-points, spin-polarised): 97 s on 4 vCPUs (AMD EPYC).", "Our DFT code, r²SCAN+U single point with independent-particle optics (12 atoms, 6×6×6 k-mesh, 1 k-point for the optics, 42 empty bands, spin-polarised): 49 s on 4 vCPUs (AMD EPYC).", "Together these used 37 vCPU-minutes."]}}